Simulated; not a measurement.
{"molecule": "Nb(OH)", "what": "How hydroxoniobium ionises, takes up an electron and breaks into ions, in the gas", "formula": "HNbO", "ligands": {"OH": "hydroxo"}, "about": "Each species is calculated as one molecule in vacuum, in its lowest form found. Molecules are chosen to fill series, and some have never been made.", "series": ["The ions of M(OH), in the gas", "The ions of NbX, in the gas", "The ions of NbOₙ(OH), in the gas", "The ions of Nb(OH)ₙ, in the gas", "Ions by the loss of OH from M(OH), in the gas", "Ions by the loss of X from NbX, in the gas", "Ions by the loss of OH from NbOₙ(OH), in the gas", "Ions by the loss of OH from Nb(OH)ₙ, in the gas"], "method": {"program": "PySCF 2.15.1, with density fitting. Our own code converges most of its orbitals, by direct minimisation, moves the atoms, and does some of its sums in a faster order.", "structures": "Relaxed in ωB97X-D3(BJ) and def2-TZVP (def2-SVP on C and H past 12 atoms), with core potentials beyond Kr, and with diffuse s and p functions for an anion. Differences of its forces gave the harmonic vibrations. Hirshfeld's charges and spins rest on spherical, spin-restricted Hartree–Fock atoms in their ground configurations, with fractional fillings.", "search": "A neutral's shapes, conformers and spins were searched with the learned potential OrbMol-v2, and then with DFT. Each ion was relaxed in its likely spins, first in def2-SVP, from the neutral's structure, from forms that the potential proposed and, with up to 8 atoms, from stretched and bent ones. It's the lowest form that any start reached, even if its bonds changed. Other isomers weren't searched for, and may lie lower.", "energies": "Differences of single points on those structures, with all electrons and scalar relativity (X2C), in x2c-TZVPPall with diffuse s, p and d functions (on H, x2c-TZVPall with a diffuse s). Each electronic state is the lowest found in ωB97X-D3(BJ), and the other methods start from it. Open shells are unrestricted, and so is a singlet where that was found to lower it. The main method is ωB97M-V, whose VV10 term is added after convergence, and B2GP-PLYP is a double hybrid. Each species has the spin that is lowest in ωB97M-V, unless all three other functionals put another lower. PBE0, and r²SCAN more so, tend to spread a hole or an extra electron too widely, which makes such ions too stable. An anion counts only if it holds its electron, in ωB97M-V and at its own structure, since the energy of one that doesn't depends on the basis.", "CCSD(T)": "On BHandHLYP's determinant of the same state, in x2c-QZVPPall with diffuse s to f functions (on H, x2c-TZVPPall with diffuse s and p). The empty orbitals are cut to the natural ones with fillings over about 10⁻⁴, and MP2 adds the rest. The valence is correlated, with the outer core of groups 1 to 12 and the filled d shell of groups 13 and 14. It isn't extrapolated to a complete basis.", "shared_terms": "Every method's value includes the same spin–orbit shift, from two-component X2C with Boettger's screening, in a split-valence basis, with 30% exact and 70% non-collinear Slater exchange, whose spin part is scaled where a transition metal's spin would otherwise change. In tests that scaling itself lowered a state by up to 0.14 eV (2% of an ionisation energy), and which states had it isn't recorded. The shift can also miss much of a degenerate level's lowering, which matters most in small radicals of heavy metals. Adiabatic values and thresholds are for 0 K, with the same unscaled zero-point energies. Vertical ones have none. An affinity is positive where the anion lies below the neutral.", "neutrals_whose_search_was_refined_in_PBE0-D3(BJ)_in_dft": ["OH"]}, "checks_against_measurements": ["On 24 measured vertical ionisation energies of transition metals' compounds (d⁰ and d¹⁰ halides and oxides, metallocenes and two carbonyls), ωB97M-V is off by a mean of 0.22 eV (2.3%), which passes the limit of 5% that was set beforehand, as do its trends. It had no case like this one, so this counts as unchecked.", "On 23 measured adiabatic ionisation energies of transition metals' compounds (small oxides, carbonyls, Cp compounds and three monofluorides), ωB97M-V is off by a mean of 0.22 eV (2.9%), which passes the limit of 5% that was set beforehand, as do its trends. It had no case like this one, so this counts as unchecked.", "On 36 measured adiabatic electron affinities of transition metals' compounds (mostly oxides and carbonyls, with only two halides), ωB97M-V is off by a mean of 0.20 eV (9.8%), which passes the limit of 12% that was set beforehand, as do its trends. It had no case like this one, so this counts as unchecked.", "On 14 measured vertical detachment energies (two thirds of them of metal halides' closed-shell anions), ωB97M-V is off by a mean of 0.13 eV (2.7%), but that is too few to judge. It gave no value for 1 more. Its mean signed error is -2.0%, and its largest is 0.22 eV. Its differences between related molecules are 17% off, and 5 of the 5 that are clearly not zero have the right sign. The other methods' mean errors are PBE0-D3(BJ) 11.1% on 14, r²SCAN-D4 15.0% on 14, B2GP-PLYP-D3(BJ) 5.4% on 14, CCSD(T) 1.2% on 14.", "On 16 measured thresholds of dissociative ionisation (of halomethanes, three hydrides and three carbonyls), ωB97M-V is off by a mean of 0.25 eV (2.1%), which passes the limit of 3% that was set beforehand, as do its trends. It had no case like this one, so this counts as unchecked.", "Vertical affinities and the other thresholds have no check of their own."], "check_of_the_search": "120 of these molecules, of up to 25 atoms, were drawn at random and calculated again from other starts, with twice the search. Of 63 main-group ones, 59 kept their ionisation energies and adiabatic affinity within 0.05 eV (about 0.5% of an ionisation energy), and in 1 a value changed by over 0.2 eV or only one search found the ion. Of 57 with a transition metal, 54 kept their ionisation energies and adiabatic affinity within 0.05 eV (about 0.5% of an ionisation energy), and in none a value changed by over 0.2 eV or only one search found the ion.", "check_in_a_second_code": "Psi4 1.11 repeated ωB97M-V's single points for 56 small molecules drawn at random, from its own first guess and with no search for the electronic state. Of 99 adiabatic ionisation energies and affinities, 88 agree within 0.02 eV (about 0.2% of an ionisation energy, or 1% of an affinity), and 9 differ by over 0.1 eV. In 8 of those Psi4's total energies are the higher, as they would be if it stopped in a higher state. The median difference is 0.3 meV. ", "doubts": ["One determinant may give only part of the spin–orbit lowering of the free Nb⁺, so thresholds that produce it may be too high.", "One determinant may give only part of the spin–orbit lowering of the free Nb⁻, so thresholds that produce it may be too high."], "ionisation": {"vertical_ionisation_energy": {"eV": {"ωB97M-V": 6.72, "PBE0-D3(BJ)": 6.9, "r²SCAN-D4": 6.96, "B2GP-PLYP-D3(BJ)": 6.76, "CCSD(T)": 6.84}, "agreement": "They agree on its sign, and span 0.24 eV (4% of ωB97M-V's).", "of_which_eV": {"spin–orbit": 0.0}}, "adiabatic_ionisation_energy": {"eV": {"ωB97M-V": 6.47, "PBE0-D3(BJ)": 6.6, "r²SCAN-D4": 6.65, "B2GP-PLYP-D3(BJ)": 6.43, "CCSD(T)": 6.48}, "agreement": "They agree on its sign, and span 0.22 eV (3% of ωB97M-V's).", "of_which_eV": {"zero-point": 0.02, "spin–orbit": 0.0}}, "the_ion's_relaxation_from_the_neutral's_structure_in_ωB97M-V_eV": -0.27, "the_orbital_that_is_emptied_in_ωB97M-V": {"percent_on": {"Nb 5s": 49, "Nb 4d": 38, "beyond the free atoms' filled and partly filled shells": 8}, "rms_radius_Å": 1.7, "without_that_electron_it_is_a": "quartet"}}, "attachment": {"vertical_electron_affinity": {"eV": {"ωB97M-V": 0.7, "PBE0-D3(BJ)": 0.51, "r²SCAN-D4": 0.48, "B2GP-PLYP-D3(BJ)": 0.63, "CCSD(T)": 0.83}, "agreement": "They agree on its sign, and span 0.35 eV (50% of ωB97M-V's).", "of_which_eV": {"spin–orbit": 0.0}}, "adiabatic_electron_affinity": {"eV": {"ωB97M-V": 0.74, "PBE0-D3(BJ)": 0.55, "r²SCAN-D4": 0.52, "B2GP-PLYP-D3(BJ)": 0.67, "CCSD(T)": 0.87}, "agreement": "They agree on its sign, and span 0.35 eV (47% of ωB97M-V's).", "of_which_eV": {"zero-point": 0.01, "spin–orbit": 0.0}}, "anion's_vertical_detachment_energy": {"eV": {"ωB97M-V": 0.76, "PBE0-D3(BJ)": 0.56, "r²SCAN-D4": 0.53, "B2GP-PLYP-D3(BJ)": 0.69, "CCSD(T)": 0.89}, "agreement": "They agree on its sign, and span 0.36 eV (47% of ωB97M-V's).", "of_which_eV": {"spin–orbit": 0.0}}, "the_ion's_relaxation_from_the_neutral's_structure_in_ωB97M-V_eV": -0.03, "the_extra_electron's_orbital_in_the_relaxed_anion_in_ωB97M-V": {"percent_on": {"Nb 5s": 88, "beyond the free atoms' filled and partly filled shells": 8}, "rms_radius_Å": 2.8, "without_that_electron_it_is_a": "quintet"}}, "breaking": {"a_threshold_is": "The least energy that an electron has to bring, for two parts at rest in their lowest forms. An ion can appear later than that, since no barrier or rate of breaking is calculated, and attachment happens only at the molecule's resonances, which aren't calculated either. A negative threshold means that the step gives out energy. To break a bond into neutrals or an ion pair, an electron usually has to excite the molecule first, which can take several eV more than the energy given. Only the breaks that are listed were calculated, and another, such as one within a ligand or the loss of H2 or HX, may need less.", "breaks": [{"parts": [{"species": "Nb", "name": "niobium atom", "spins": {"Nb": "sextet", "Nb⁺": "quintet", "Nb⁻": "quintet"}, "in_ωB97M-V_eV": {"adiabatic ionisation energy": 6.59, "adiabatic electron affinity": 0.7}}, {"species": "OH", "name": "hydroxyl radical", "spins": {"OH": "doublet", "OH⁺": "triplet", "OH⁻": "singlet"}, "in_ωB97M-V_eV": {"adiabatic ionisation energy": 12.98, "adiabatic electron affinity": 1.7}}], "thresholds": [{"bond dissociation energy at 0 K": "Nb(OH) → Nb + OH", "eV": {"ωB97M-V": 4.7, "PBE0-D3(BJ)": 4.58, "r²SCAN-D4": 4.64, "B2GP-PLYP-D3(BJ)": 4.78, "CCSD(T)": 4.78}, "agreement": "They agree on its sign, and span 0.20 eV (4% of ωB97M-V's).", "of_which_eV": {"zero-point": -0.08, "spin–orbit": 0.0}}, {"dissociative ionisation": "e⁻ + Nb(OH) → Nb⁺ + OH + 2 e⁻", "eV": {"ωB97M-V": 11.29, "PBE0-D3(BJ)": 11.46, "r²SCAN-D4": 11.72, "B2GP-PLYP-D3(BJ)": 11.44, "CCSD(T)": 11.55}, "agreement": "They agree on its sign, and span 0.43 eV (4% of ωB97M-V's).", "of_which_eV": {"zero-point": -0.08, "spin–orbit": -0.02}, "dissociation_energy_of_Nb(OH)⁺_into_these_in_ωB97M-V_eV": 4.82}, {"dissociative ionisation": "e⁻ + Nb(OH) → Nb + OH⁺ + 2 e⁻", "eV": {"ωB97M-V": 17.68, "PBE0-D3(BJ)": 17.54, "r²SCAN-D4": 17.64, "B2GP-PLYP-D3(BJ)": 17.71, "CCSD(T)": 17.71}, "agreement": "They agree on its sign, and span 0.17 eV (1% of ωB97M-V's).", "of_which_eV": {"zero-point": -0.12, "spin–orbit": 0.0}, "dissociation_energy_of_Nb(OH)⁺_into_these_in_ωB97M-V_eV": 11.21}, {"dissociative attachment": "e⁻ + Nb(OH) → Nb⁻ + OH", "eV": {"ωB97M-V": 4.0, "PBE0-D3(BJ)": 4.09, "r²SCAN-D4": 4.18, "B2GP-PLYP-D3(BJ)": 4.1, "CCSD(T)": 3.93}, "agreement": "They agree on its sign, and span 0.25 eV (6% of ωB97M-V's).", "of_which_eV": {"zero-point": -0.08, "spin–orbit": -0.01}, "dissociation_energy_of_Nb(OH)⁻_into_these_in_ωB97M-V_eV": 4.74}, {"dissociative attachment": "e⁻ + Nb(OH) → Nb + OH⁻", "eV": {"ωB97M-V": 3.0, "PBE0-D3(BJ)": 3.01, "r²SCAN-D4": 3.03, "B2GP-PLYP-D3(BJ)": 3.04, "CCSD(T)": 3.01}, "agreement": "They agree on its sign, and span 0.04 eV (1% of ωB97M-V's).", "of_which_eV": {"zero-point": -0.08, "spin–orbit": 0.0}, "dissociation_energy_of_Nb(OH)⁻_into_these_in_ωB97M-V_eV": 3.74}, {"ion pair": "e⁻ + Nb(OH) → Nb⁺ + OH⁻ + e⁻", "eV": {"ωB97M-V": 9.59, "PBE0-D3(BJ)": 9.88, "r²SCAN-D4": 10.1, "B2GP-PLYP-D3(BJ)": 9.7, "CCSD(T)": 9.77}, "agreement": "They agree on its sign, and span 0.51 eV (5% of ωB97M-V's).", "of_which_eV": {"zero-point": -0.08, "spin–orbit": -0.02}}]}], "notes": ["In ωB97M-V the lowest dissociative ionisation here is e⁻ + Nb(OH) → Nb⁺ + OH + 2 e⁻, at 11.29 eV. It's the lowest in the other methods too.", "In ωB97M-V the lowest dissociative attachment here is e⁻ + Nb(OH) → Nb + OH⁻, at 3.00 eV. It's the lowest in the other methods too."]}, "structures": [{"species": "Nb(OH)", "spin": "quintet", "⟨S²⟩_in_ωB97M-V": 6.01, "spins_relaxed": ["singlet", "triplet", "quintet"], "electronic_energies_of_other_low_spins_over_this_one_eV": {"triplet": {"ωB97M-V": 0.36, "PBE0-D3(BJ)": 0.7, "r²SCAN-D4": 0.78, "B2GP-PLYP-D3(BJ)": 0.41, "note": "This is a mixture of spins (⟨S²⟩ is 2.27 in ωB97M-V), so the pure triplet's gap may differ much."}}, "starts_relaxed": {"by the learned potential": 26, "by DFT": 15}, "in_ωB97X-D3(BJ)": {"parts": [{"part": "Nb", "count": 1, "Hirshfeld_charge_e": 0.24, "Hirshfeld_spin": 3.93}, {"part": "OH", "count": 1, "distances_Å": {"Nb–O": 1.908}, "Hirshfeld_charge_e": -0.24, "Hirshfeld_spin": 0.07}], "zero_point_energy_eV": 0.316, "harmonic_wavenumbers_cm⁻¹": "572 678 3854", "atoms_Å": "Nb 0.000 0.000 0.000; O 0.718 -0.342 1.734; H 1.345 -1.031 1.976"}}, {"species": "Nb(OH)⁺", "spin": "quartet", "⟨S²⟩_in_ωB97M-V": 3.76, "spins_relaxed": ["doublet", "quartet", "sextet"], "starts_relaxed": {"by the learned potential": 32, "by DFT": 10}, "in_ωB97X-D3(BJ)": {"parts": [{"part": "Nb", "count": 1, "Hirshfeld_charge_e": 1.02, "Hirshfeld_spin": 2.99}, {"part": "OH", "count": 1, "distances_Å": {"Nb–O": 1.787}, "Hirshfeld_charge_e": -0.02, "Hirshfeld_spin": 0.01}], "zero_point_energy_eV": 0.334, "harmonic_wavenumbers_cm⁻¹": "354 368 837 3824", "atoms_Å": "Nb 0.000 0.000 0.000; O -0.285 1.189 -1.303; H -0.436 1.830 -2.010"}}, {"species": "Nb(OH)⁻", "spin": "quartet", "⟨S²⟩_in_ωB97M-V": 3.82, "spins_relaxed": ["doublet", "quartet", "sextet"], "starts_relaxed": {"by the learned potential": 32, "by DFT": 14}, "in_ωB97X-D3(BJ)": {"parts": [{"part": "Nb", "count": 1, "Hirshfeld_charge_e": -0.65, "Hirshfeld_spin": 2.95}, {"part": "OH", "count": 1, "distances_Å": {"Nb–O": 1.954}, "Hirshfeld_charge_e": -0.35, "Hirshfeld_spin": 0.05}], "zero_point_energy_eV": 0.308, "harmonic_wavenumbers_cm⁻¹": "567 599 3796", "atoms_Å": "Nb 0.000 0.000 0.000; O 0.685 -0.276 1.809; H 1.321 -0.990 1.945"}}], "run_times": ["search over shapes, conformers and spins, with the learned potential OrbMol-v2 (3 atoms): 10 s on 4 vCPUs (AMD EPYC).", "ωB97X-D3(BJ) relaxations of a neutral species, with its vibrations, and its single points in four functionals and with spin–orbit coupling, and its ions at that structure, its Hartree–Fock orbitals and its dipole in small fields, in PySCF, 3 runs (1 to 3 atoms): 21 to 254 s each on 4 vCPUs (AMD EPYC).", "CCSD(T) in a quadruple-zeta basis, in PySCF, 9 runs (1 to 3 atoms): 8 to 214 s each on 4 vCPUs (AMD EPYC, Intel Xeon).", "search over the ions' shapes, conformers and spins, with the learned potential OrbMol-v2 (3 atoms): 22 s on 4 vCPUs (AMD EPYC).", "ωB97X-D3(BJ) relaxations of a cation, with its vibrations, and its single points in four functionals and with spin–orbit coupling, in PySCF, 3 runs (1 to 3 atoms): 16 to 147 s each on 4 vCPUs (AMD EPYC).", "ωB97X-D3(BJ) relaxations of an anion, with its vibrations, and its single points in four functionals and with spin–orbit coupling, in PySCF, 3 runs (1 to 3 atoms): 16 to 244 s each on 4 vCPUs (AMD EPYC)."]}